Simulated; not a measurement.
{"formula": "CsSb4O6Cl", "space_group": "P6/mmm", "property": "effective masses", "method": {"name": "r²SCAN+rVV10 without spin–orbit coupling or phonons, as the bare bands' conductivity masses, averaged over each edge's carriers at 300 K", "program": "The DFT code and BoltzTraP2 26.3.1", "known_error": "In our tests against HSE06 with spin–orbit coupling, r²SCAN's mean masses were 8% off for the electrons of 12 semiconductors and 13% off for the holes of nine, which were mostly too light."}, "notes": ["A carrier's mass is the harmonic mean over directions.", "The distance to the next band is the least at one k-point, among the states within 0.1 eV of the edge.", "Coordinates of k are in the reciprocal axes of the conventional cell.", "The remaining notes are on the crystal's structure and ground state.", "The gap in r²SCAN+rVV10 is typically 20 to 30% too narrow, by our tests."], "values": {"electron_mass_mₑ": 0.94, "electron_masses_by_direction_mₑ": {"in the ab plane": 0.7, "along c": 2.8}, "electron_density_of_states_mass_mₑ": 1.6, "effective_density_of_conduction_states_at_300_K_per_cm3": 5.3e+19, "conduction_bottom_at": "K", "distance_to_the_next_conduction_band_eV": 1.32, "hole_mass_mₑ": 2.3, "hole_masses_by_direction_mₑ": {"in the ab plane": 12, "along c": 0.85}, "hole_density_of_states_mass_mₑ": 6.7, "effective_density_of_valence_states_at_300_K_per_cm3": 4.3e+20, "valence_top_at": "near k = (0.14, 0, 0)", "distance_to_the_next_valence_band_eV": 0.02}, "structure": {"cell": {"a": 5.733, "c": 9.543}, "sites": [["Cs", "1a", 0, 0, 0], ["Sb", "4h", "1/3", "2/3", 0.2958], ["O", "6i", 0.5, 0, 0.1842], ["Cl", "1b", 0, 0, 0.5]], "relaxed_in": "r²SCAN+rVV10", "starting_structure": "a calculated one from the Alexandria database"}, "ground_state": {"method": "r²SCAN+rVV10", "program": "dft", "energy_above_hull_meV_per_atom": 76, "magnetic_order": "none"}, "run_times": {"this_property": ["r²SCAN+rVV10 single point with band energies, 2 runs (12 atoms, 48 k-points): 8 s (bands at 1 k-point) and 16 s (bands at 24 k-points) on 4 vCPUs (Intel Xeon).", "r²SCAN+rVV10 single point with band energies, 4 runs (12 atoms, 48 k-points): from 5 s (bands at 123 k-points) to 20 s (bands at 320 k-points) on 16 vCPUs (Intel Xeon), summing to 50 s.", "BoltzTraP2, band interpolation and Boltzmann transport (12 atoms, 7 bands, 264 irreducible k-points): 6 s on 4 vCPUs (AMD EPYC).", "Together these used 15 vCPU-minutes."]}}